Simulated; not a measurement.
{"formula": "Y6In2ON", "space_group": "Fm-3m", "property": "electric field gradients and quadrupole couplings", "method": {"name": "r²SCAN", "program": "dft", "known_error": "In our tests on 74 crystals, 83 quadrupole couplings of various elements lay typically 10% from the measured ones, and within 25% four times in five, though small ones can be far off."}, "notes": ["The gradients are for atoms at rest. Vzz is the tensor's principal value of largest size.", "Spin–orbit coupling is left out, which can move the gradients at and beside In. In our tests it moved some heavy elements' by next to nothing, and Bi's in Bi₂Se₃ by over half."], "values": {"sites": {"Y": {"Vzz_1e21_V_per_m2": -9.44, "asymmetry": 0.0, "Vzz_axis": "along ⟨100⟩ (along its bonds to N and O)"}, "In": {"Vzz_1e21_V_per_m2": 0.0}, "O": {"Vzz_1e21_V_per_m2": 0.0}, "N": {"Vzz_1e21_V_per_m2": 0.0}}}, "structure": {"cell": {"a": 9.579}, "sites": [["Y", "24e", 0.2523, 0, 0], ["In", "8c", 0.25, 0.25, 0.25], ["O", "4a", 0, 0, 0], ["N", "4b", 0.5, 0.5, 0.5]], "relaxed_in": "r²SCAN", "starting_structure": "a calculated one from the Alexandria database"}, "ground_state": {"method": "r²SCAN", "program": "dft", "energy_above_hull_meV_per_atom": 0, "magnetic_order": "none"}, "notes_on_the_results": {"notes": ["Among the atoms of Y, Vzz lies along 3 different directions."]}, "run_times": {"this_property": ["r²SCAN single point with electric field gradients, 2 runs (10 atoms): 12 s (1,024 k-points) and 15 s (12×12×12 k-mesh) on 4 vCPUs (AMD EPYC)."]}}